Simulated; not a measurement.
{"formula": "RaSn5Br12", "space_group": "C2/m", "property": "electric field gradients and quadrupole couplings", "method": {"name": "r²SCAN+rVV10", "program": "dft", "known_error": "In our tests on 74 crystals, 83 quadrupole couplings of various elements lay typically 10% from the measured ones, and within 25% four times in five, though small ones can be far off."}, "notes": ["The gradients are for atoms at rest. Vzz is the tensor's principal value of largest size. A coupling is the size of eQVzz/h, for the isotope's tabulated quadrupole moment Q (Stone, IAEA, INDC(NDS)-0833, 2021). A site's number counts its element's sites in the structure's order.", "Spin–orbit coupling is left out, which can move the gradients at and beside Sn. In our tests it moved some heavy elements' by next to nothing, and Bi's in Bi₂Se₃ by over half.", "We haven't compared a gradient at Ra with measurement, so the known error doesn't cover it.", "The remaining notes are on the crystal's structure and ground state.", "Nearly all the compounds of Ra from which the hull is built are copies of like elements' compounds, so a missing competing phase is likelier than usual.", "The gap of a halide in r²SCAN+rVV10 is typically 25 to 35% too narrow, by our tests."], "structure": {"cell": {"a": 7.716, "b": 13.367, "c": 12.561, "beta": 101.84}, "sites": [["Ra", "2a", 0, 0, 0], ["Sn", "2d", 0, 0.5, 0.5], ["Sn", "4g", 0, 0.3334, 0], ["Sn", "4h", 0, 0.1668, 0.5], ["Br", "4i", 0.1255, 0, 0.3674], ["Br", "4i", 0.318, 0, 0.8624], ["Br", "8j", 0.1233, 0.3319, 0.3742], ["Br", "8j", 0.2275, 0.1822, 0.1369]], "relaxed_in": "r²SCAN+rVV10", "starting_structure": "a guess, made by putting other elements into another crystal's structure, with its cell estimated from like compounds, by learned potentials and a fit to DFT's volumes"}, "values": {"sites": {"Ra": {"Vzz_1e21_V_per_m2": 9.55, "asymmetry": 0.06}, "Sn1": {"Vzz_1e21_V_per_m2": 3.32, "asymmetry": 0.19}, "Sn2": {"Vzz_1e21_V_per_m2": 1.49, "asymmetry": 0.01}, "Sn3": {"Vzz_1e21_V_per_m2": 3.41, "asymmetry": 0.05}, "Br1": {"Vzz_1e21_V_per_m2": -2.31, "asymmetry": 0.69, "Vzz_axis": "along c", "isotope": "79Br", "quadrupole_coupling_size_MHz": 17.3, "highest_NQR_line_MHz": 9.3}, "Br2": {"Vzz_1e21_V_per_m2": -8.73, "asymmetry": 0.51, "Vzz_axis": "towards a neighbouring Ra", "isotope": "79Br", "quadrupole_coupling_size_MHz": 65.1, "highest_NQR_line_MHz": 34.0}, "Br3": {"Vzz_1e21_V_per_m2": -5.34, "asymmetry": 0.31, "Vzz_axis": "at 62° to its shortest bond (to Sn)", "isotope": "79Br", "quadrupole_coupling_size_MHz": 39.9, "highest_NQR_line_MHz": 20.2}, "Br4": {"Vzz_1e21_V_per_m2": -8.86, "asymmetry": 0.56, "Vzz_axis": "towards a neighbouring Ra", "isotope": "79Br", "quadrupole_coupling_size_MHz": 66.1, "highest_NQR_line_MHz": 34.7}}}, "ground_state": {"method": "r²SCAN+rVV10", "program": "dft", "energy_above_hull_meV_per_atom": 79, "magnetic_order": "none"}, "notes_on_the_results": {"notes": ["By Löwdin's projections, Br2's p orbital along the axis of Vzz holds 1.86 electrons, and the two across it 1.76 each on average; Br3's p orbital along the axis of Vzz holds 1.82 electrons, and the two across it 1.76 each on average; Br4's p orbital along the axis of Vzz holds 1.86 electrons, and the two across it 1.76 each on average. These counts move charge from anions to cations, so they compare only between sites with like neighbours, and to about 0.03 electron. In our tests an imbalance of under 0.2 electron followed the gradient poorly."]}, "run_times": {"this_property": ["r²SCAN+rVV10 single point with electric field gradients (18 atoms, 75 k-points): 22 s on 16 vCPUs (Intel Xeon).", "r²SCAN+rVV10 single point (18 atoms, 75 k-points): 43 s on 16 vCPUs (Intel Xeon).", "Together these used 17 vCPU-minutes."]}}